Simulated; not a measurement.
{"formula": "Ce2HfZrN4", "space_group": "P2/m", "property": "magnetic ground state among collinear orders", "method": {"name": "r²SCAN", "program": "dft", "known_error": "On compounds of Ce, Yb and the actinides in our tests, it told rightly whether a magnet has a net moment or is an antiferromagnet in 29 of 41, and gave moments to 30 of 43 that have no magnetic order. Its competing phases and elements may have used any of our builds. Put on one zero, their energies agreed within 0.13 meV per atom in nine of ten, but about one magnetic run in fifty ended in another state."}, "notes": ["The moments are spins alone, and a site's is that within a sphere whose radius is about 0.4 of its atom's shortest bond.", "A label such as Ce2 counts that element's sites, in the structure's order.", "The values with spin–orbit coupling rest on a further run, with no atom moved and the spins started along c. All the others leave it out.", "r²SCAN leaves the 4f electron of trivalent Ce at the Fermi level, which can make an insulator a metal. A partly filled 4f shell has several states in r²SCAN, and a calculation can end in one that is up to 0.1 eV per atom above the lowest.", "The moment on Ce is the spin alone, without the orbital moment, which opposes the spin and is usually larger."], "caution": "Some of these results are doubtful; see the notes after them.", "values": {"magnetic_order": "antiferromagnetic", "kind_of_order_is_decided_in_this_method": false, "net_moment_μB_per_formula_unit": 0.0, "site_moments_μB": {"Ce2": [0.44, -0.44]}, "with_spin_orbit": {"sizes_of_spin_moments_μB": {"Ce": {"from": 0.0, "to": 0.38}}}, "without_it_on_the_same_k_points": {"sizes_of_spin_moments_μB": {"Ce": {"from": 0.0, "to": 0.42}}}, "list_of_orders": [{"order": "the ground state's order (spins opposed in all of the Ce2–Ce2 pairs at 3.31 Å, all at 5.75 Å and all at 6.04 Å)", "energy_meV_per_magnetic_atom": -3.5}, {"order": "spins opposed in all of the Ce2–Ce2 pairs at 3.31 Å, all at 5.75 Å and half at 6.04 Å", "energy_meV_per_magnetic_atom": -0.9}, {"order": "spins opposed in none of the Ce2–Ce2 pairs at 3.31 Å, none at 5.75 Å and all at 6.04 Å", "energy_meV_per_magnetic_atom": -0.5}, {"order": "parallel spins on Ce2 with Ce1 opposed (0.3 μB on Ce)", "energy_meV_per_magnetic_atom": 0}]}, "structure": {"cell": {"a": 5.745, "b": 3.316, "c": 6.042, "beta": 108.47}, "sites": [["Ce", "1a", 0, 0, 0], ["Ce", "1e", 0.5, 0.5, 0], ["Hf", "1f", 0, 0.5, 0.5], ["Zr", "1g", 0.5, 0, 0.5], ["N", "2m", 0.2331, 0, 0.7117], ["N", "2n", 0.2578, 0.5, 0.2862]], "relaxed_in": "r²SCAN", "starting_structure": "a calculated one from the Alexandria database"}, "ground_state": {"method": "r²SCAN", "program": "dft", "energy_above_hull_meV_per_atom": 0}, "notes_on_the_results": {"notes": ["By their coarse meshes of k-points, the list's energies can be several meV off.", "The magnetic order is undecided, since the lowest states are too close to rank with confidence. The values are for one of them. Spins are opposed in all of the Ce2–Ce2 pairs at 3.32 Å. The spins form alternating (1 1 −1) layers, 2.7 Å apart. DFT often gives a metal weak moments that the real one lacks, so this one's may not be real.", "This is the lowest state found from ten collinear starts. The list's distances and energies, per magnetic atom, are from rougher runs with fewer k-points, on the structure relaxed from parallel spins. With the two compared states relaxed and with the full k-points, this state lies 2.5 meV per magnetic atom below the state whose large Ce spins are parallel. The list leaves out further states, from +0.2 up. The atoms that count as magnetic here are half of the Ce."]}}